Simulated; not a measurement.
{"formula": "La11Cu4Zn9", "space_group": "Cmmm", "property": "magnetic ground state among collinear orders", "method": {"name": "r²SCAN", "program": "dft", "known_error": "On metals with no moment on V to Ni or in an f shell in our tests, it told rightly whether a magnet has a net moment or is an antiferromagnet in 4 of 7, gave moments to 7 of 18 that have no magnetic order, and made weak magnets' moments several times too large. Its competing phases and elements may have used any of our builds. Put on one zero, their energies agreed within 0.13 meV per atom in nine of ten, but about one magnetic run in fifty ended in another state."}, "values": {"magnetic_order": "none", "kind_of_order_is_decided_in_this_method": true, "net_moment_μB_per_formula_unit": 0.0}, "structure": {"cell": {"a": 14.328, "b": 21.738, "c": 3.765}, "sites": [["La", "2a", 0, 0, 0], ["La", "4g", 0.2998, 0, 0], ["La", "4i", 0, 0.1686, 0], ["La", "4i", 0, 0.3737, 0], ["La", "8p", 0.2304, 0.1776, 0], ["Cu", "8q", 0.1572, 0.3972, 0.5], ["Zn", "2c", 0.5, 0, 0.5], ["Zn", "8q", 0.0991, 0.2714, 0.5], ["Zn", "8q", 0.1477, 0.0701, 0.5]], "relaxed_in": "r²SCAN", "starting_structure": "a calculated one from the Alexandria database"}, "ground_state": {"method": "r²SCAN", "program": "dft", "energy_above_hull_meV_per_atom": 28}, "notes_on_the_results": {"notes": ["No lower state came from starting with parallel or opposed spins."]}}